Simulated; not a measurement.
{"formula": "CsAuTe", "space_group": "Pmma", "property": "relaxed structure and formation energy", "method": {"name": "r²SCAN+rVV10", "program": "our DFT code", "known_error": "On compounds with a large volume per atom in our tests, it missed measured formation enthalpies by 0.06 eV per atom and volumes by 1.7% on average. Its competing phases and elements may have used one too. Put on one zero, their energies agreed within 0.13 meV per atom in nine of ten, but about one magnetic run in fifty ended in another state."}, "notes": ["The values with spin–orbit coupling rest on a further run, with no atom moved. All the others leave it out. In our tests on six compounds, our DFT code and VASP differed by 0.01 eV per atom on average in the coupling's effect on the formation energy.", "The hull is built from a list of measured and predicted phases of these elements, in the same method. Most of those were relaxed by a learned potential and then loosely by DFT, which in a few left the potential's cell as it was.", "In our tests the cohesive energies of 22 transition metals missed by 0.4 eV per atom on average, and a compound carries its elements' errors in proportion.", "The formation energy is relative to bcc Cs, fcc Au and trigonal Te.", "The gap in r²SCAN+rVV10 is typically 20 to 30% too narrow, by our tests.", "With spin–orbit coupling a gap in r²SCAN+rVV10 is usually too narrow, so it needn't be nearer the real one than the gap without."], "values": {"formation_energy_eV_per_atom": -0.792, "energy_above_hull_meV_per_atom": 0, "cohesive_energy_eV_per_atom": 3.16, "band_gap_eV": 1.39, "gap_is_direct": true, "least_direct_gap_eV": 1.39, "density_g_per_cm3": 6.51, "volume_Å3_per_atom": 38.89, "magnetic_order": "none", "formation_energy_with_spin_orbit_eV_per_atom": -0.774, "band_gap_with_spin_orbit_eV": 1.26, "least_direct_gap_with_spin_orbit_eV": 1.26, "dimensions_of_bonding": 3, "is_polar": false, "nearest_neighbours_Å": {"Au–Te": 2.62, "Cs–Au": 3.71}, "neighbours": {"Cs": "4 Au at 3.71 Å, 6 Te at 4.03 Å and 2 Cs at 4.31 Å", "Au": "2 Te at 2.62 Å (180° apart), 2 Au at 3.03 Å and 4 Cs at 3.71 Å", "Te": "2 Au at 2.62 Å (71° apart) and 6 Cs at 4.03 Å"}, "lowest_mixture_of_other_formulas": [{"formula": "Cs2Te2", "space_group": "Pbam", "share_of_atoms": 0.667, "formation_energy_eV_per_atom": -1.103, "structure_is_from": "the Materials Project"}, {"formula": "Au", "share_of_atoms": 0.333}], "energy_above_that_mixture_meV_per_atom": -57}, "measured": ["Measured at an unlisted temperature: a = 6.211 Å, b = 5.327 Å and c = 7.172 Å (Bronger and Kathage, Journal of Alloys and Compounds, 1992; COD 1510107). The relaxed volume is 1.7% smaller. In the measured cell, the relaxed fractional coordinates put every atom within 0.03 Å of its measured place.", "Measured: volume 39.55 Å³/atom (diffraction)."], "structure": {"cell": {"a": 6.051, "b": 5.32, "c": 7.247}, "sites": [["Cs", "2e", 0.25, 0, 0.2882], ["Au", "2b", 0, 0.5, 0], ["Te", "2f", 0.25, 0.5, 0.7054]], "relaxed_in": "r²SCAN+rVV10", "before_relaxation": {"source": "a measured one from the Crystallography Open Database", "space_group": "Pmma", "cell": {"a": 6.211, "b": 5.327, "c": 7.172}, "sites": [["Cs", "2e", 0.25, 0, 0.2893], ["Au", "2b", 0, 0.5, 0], ["Te", "2f", 0.25, 0.5, 0.7093]]}}, "notes_on_the_results": {"notes": ["DFT reaches this structure both by itself and after a learned potential has taken the relaxation's first steps. No distortion of lower symmetry was looked for, except any that an order of spins or orbitals brings, so the crystal may be unstable against one.", "Learned potentials relaxed some other structures of this formula and put them higher, and DFT didn't calculate them, so one may still be lower. The nearest are in space groups Cmcm and P6_3/mmc, and are estimated to lie about 25 and 30 meV per atom higher.", "The relaxed crystal is itself among the listed phases, one from the Materials Project, and the Materials Project or the COD lists a sample in its space group.", "No moments survive from a start with parallel spins.", "The band gap is direct, at Γ."]}, "run_times": {"relaxation_and_ground_state": ["Our DFT code, r²SCAN+rVV10 single point, 3 runs (6 atoms): from 4 s (36 k-points) to 8 s (48 k-points, spin-polarised) on 4 vCPUs, summing to 19 s.", "Our DFT code, r²SCAN+rVV10 relaxation, 4 runs (6 atoms): from 6 s (36 k-points, 4 steps) to 23 s (48 k-points, 5 steps) on 4 vCPUs, summing to 57 s.", "Our DFT code, r²SCAN+rVV10 single point with band energies, 2 runs (6 atoms, 48 k-points): 9 s (bands at 4 k-points) and 16 s (bands at 72 k-points) on 4 vCPUs (Intel Xeon).", "Our DFT code, r²SCAN+rVV10+SOC single point with band energies, 2 runs (6 atoms, 36 k-points): 12 s (with a search for the band edges over many further k-points) and 38 s (bands at 11 k-points) on 4 vCPUs.", "Together these used 10 vCPU-minutes."]}}